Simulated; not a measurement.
{"formula": "Sm3ReO7", "space_group": "Amm2", "property": "altermagnetism and spin splitting", "method": {"name": "r²SCAN", "program": "our DFT code", "known_error": "Its classing of a given order agreed with a second analysis for all 137 antiferromagnets in our tests, and r²SCAN overstated the largest splitting by 40% in the one metal that we set against photoemission (Yang et al., arXiv:2405.12575)."}, "notes": ["These values belong to the calculated collinear order, which may well not be the real one, and another order would have others.", "A mean splitting is over a k-mesh with points where symmetry allows no splitting, which in our tests made it typically 5% too low, and can hide most of a small one.", "The class leaves out the moments of the 4f electrons that are held in the core, and so holds only while those have no order of their own.", "The remaining notes are on the crystal's structure and ground state.", "Sm is calculated as trivalent, with its 4f electrons held in the core, so their moment and levels are left out. Its PAW file is pslibrary's, regenerated with an added f projector that was set by agreement with VASP.", "Sm's empty 4f level may really lie below the conduction band, and narrow the gap.", "r²SCAN can choose the wrong magnetic order, or give one to a crystal that really has none."], "caution": "Some of these results are doubtful; see the notes after them.", "values": {"is_altermagnet_without_4f_moments": true, "largest_spin_moment_within_a_sphere_without_4f_moments_μB": 0.8, "wave_type": "d", "mean_splitting_in_the_top_1_eV_of_filled_states_eV": 0.008, "mean_splitting_in_the_bottom_1_eV_of_empty_states_eV": 0.004, "largest_splitting_in_those_filled_states_eV": 0.041, "is_clearly_below_other_sorts_of_order": false, "best_other_order_less_best_altermagnet_meV_per_magnetic_atom": -0.3}, "structure": {"cell": {"a": 7.507, "b": 10.676, "c": 7.527}, "sites": [["Sm", "4c", 0.2469, 0, 0], ["Sm", "4d", 0, 0.2209, 0.3373], ["Sm", "4e", 0.5, 0.2257, 0.7416], ["Re", "4c", 0.2523, 0, 0.541], ["O", "2a", 0, 0, 0.4603], ["O", "2b", 0.5, 0, 0.6361], ["O", "4d", 0, 0.1341, 0.0625], ["O", "4e", 0.5, 0.1314, 0.0186], ["O", "8f", 0.2126, 0.1245, 0.7367], ["O", "8f", 0.2918, 0.1324, 0.377]], "relaxed_in": "r²SCAN", "starting_structure": "a calculated one from the Materials Project"}, "ground_state": {"method": "r²SCAN", "program": "our DFT code", "energy_above_hull_meV_per_atom": 29, "magnetic_order_without_4f_moments": "antiferromagnetic"}, "notes_on_the_results": {"notes": ["In the calculated order, spins are opposed in all of the Re–Re pairs at 3.72 Å and in all at 3.79 Å. The real crystal's pattern can be another.", "It is an altermagnet, of d-wave type. No translation or inversion takes one spin's atoms to the other's, but a twofold rotation does. So the two spins' bands are split, with a sign that changes across two surfaces through Γ. Of the orders that were searched, the best that isn't an altermagnet lies within 1 meV per Re of it, which is too close to rank. That compares the best order of each sort on the structure and k-points of the search's rougher runs, and so leaves out what each gains by relaxing. An order that alternates from cell to cell is no altermagnet. For each of the 5 distinct ways to double the cell, the one that is most like this order was also run, with no atom moved from this order's own relaxed structure. The lowest of those, which alternates across the (011) planes, lies within 1 meV per Re of it, which is too close to rank. The energy that is given for the best other order counts the lowest of the doubled cells too.", "The splittings leave out spin–orbit coupling, and are between each band and the same band of the other spin at its k-point. The largest splitting found in the top 1 eV of the filled states is 0.041 eV, between −0.15 and −0.11 eV from the valence top, at a point near k = (0.25, 0.13, 0.38). Bands are paired in order of energy, which understates a splitting where they cross. Here k is in the reciprocal axes of the conventional cell. Spin–orbit coupling can quench or turn the moments of Re, so the real order is unsure.", "Its class and wave type belong to the distorted crystal, and can be others in space group Cmcm, with which the relaxation began.", "The remaining notes are on the crystal's structure and ground state.", "The crystal's relaxation began in space group Cmcm with 22 atoms in the primitive cell, and didn't keep that symmetry.", "Without a U, the gap in r²SCAN of a compound with moments on an open d shell can be several times too narrow.", "The ground state leaves out spin–orbit coupling, which is strong on Re, and can change or remove the moments, and with them the order and any gap."]}, "run_times": {"this_property": ["Our DFT code, r²SCAN single point, 6 runs (spin-polarised): from 22 s (22 atoms, 64 k-points) to 52 s (44 atoms, 32 k-points) on 16 vCPUs (AMD EPYC), summing to 4.4 min."]}}